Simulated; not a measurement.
{"title": "H₂O breaking the Si–N back bond of (*N)₂Si(OH)₂, on amorphous Si₃N₄ with 4.3 NH₂ and 4.3 NH per nm² (after 1 H₂O), at site 1", "sort": "cleavage of a back bond", "process": "chemical etching, by neutral molecules or atoms in a vacuum, with no ions, light or solvent", "equation": "(*N)₂Si(OH)₂ + H₂O(g) → (*N)Si(OH)₃ + *NH", "notation": "A star marks an atom that is bound to the rest of the solid, a dot a dangling bond, and (g) one molecule or atom in the gas.", "surface": "amorphous Si₃N₄ with 4.3 NH₂ and 4.3 NH per nm². On the reacting Si atom, OH took the place of NH₂. The surface had already been through (*N)₃Si(OH) + H₂O(g) → (*N)₂Si(OH)₂ + *NH. Each earlier step gave the lowest such product that a search found, whatever its barrier. The values are those of this slab's site 1 alone, and a glass's other sites can differ widely, even with the same formula.", "molecules": ["H₂O, water"], "series": [{"series": "A molecule breaks one of a surface atom's bonds (the etchant: H₂O; the surface: amorphous Si₃N₄ with 4.3 NH₂ and 4.3 NH per nm²; the site: 1; the bond: to *N (a back bond); the atom's end groups: (OH)₂; the atom's bonds to the solid: 2; the earlier steps: 1 × H₂O)", "what_changes": "the proton's relay", "here": "none"}, {"series": "A molecule breaks one of a surface atom's bonds (the etchant: H₂O; the proton's relay: none; the atom's end groups: (OH)₂; the atom's bonds to the solid: 2; the earlier steps: 1 × H₂O; the kind of bond: one to the solid)", "what_changes": "the surface and its site, and where an atom has unlike bonds the one that breaks", "here": "amorphous Si₃N₄ with 4.3 NH₂ and 4.3 NH per nm²; site 1; (*N)₂Si(OH)₂; bond to *N (a back bond)"}, {"series": "A molecule breaks one of a surface atom's bonds (the etchant: H₂O; the proton's relay: none; the surface: amorphous Si₃N₄ with 4.3 NH₂ and 4.3 NH per nm²; the site: 1; the atom's end groups at first: (OH); the kind of bond: one to the solid; the earlier steps' gas: H₂O)", "what_changes": "the number of earlier steps on that atom", "here": "1, (*N)₂Si(OH)₂, bond to *N (a back bond)"}], "method": {"slab": "The slab was cut from a glass that learned NEP potentials quenched from the melt, and that r²SCAN+rVV10 relaxed to zero stress. Its lower part is held, and the cut bonds there are capped with H. The learned PET-MAD-S 1.6 annealed both the glass and the slab's top, and r²SCAN+rVV10 then chose among several forms. For this record DFT relaxed all but the 39 held atoms of the slab's 107 (Si₃₁N₄₅H₂₉O₂), in a periodic cell of 10.73 by 10.87 Å at 87° (1.16 nm²) that is 25 Å high. The cell's sides and the held atoms' places were set beforehand, with our DFT code, another plane-wave PAW code.", "dft": "Plane-wave PAW DFT in VASP 6.6.1, with a cutoff of 500 eV, the Γ point alone, Gaussian smearing of 0.01 eV and a dipole correction. Each gas is one molecule in a box, at the same cutoff. The PAW datasets are VASP's H_GW, N_GW_new, O_GW_new and Si, whose projectors are applied in real space on slabs. Structures were converged on r²SCAN+rVV10's own forces, to 0.03 eV/Å unless a doubt says otherwise, by our optimiser, in which a learned potential only chooses the next point. Each energy is then a single point from a fresh start, with its total moment held at a whole number. Where a closed shell on a slab had orbitals that polarise easily, or a narrow gap, a start with opposed moments was tried too, and a triplet if that won, if the gap was narrow or, in r²SCAN+rVV10, if one atom had filled and empty levels close together. A molecule with a small gap was tried at other total moments. Other methods began from r²SCAN+rVV10's moments, and on a slab kept an open shell's total. The lowest state is given, and that search can miss a lower one. The values in HSE06-D3(BJ), rev-vdW-DF2 and RPBE are such single points on r²SCAN+rVV10's structures, and not those methods' own minima or saddles. RPBE has no dispersion term, so can put a state that dispersion binds, as it does a large adsorbed molecule, far too high. Short launches in RPBE start each run, seed its spins, and print the charges of r²SCAN+rVV10's orbitals, which they then hold still. Their energies and forces, of which VASP can warn, aren't used. HSE06's exact exchange is on VASP's coarser grid (PRECFOCK = Fast), which by an estimate puts about 1% of such cases off by 0.02 to 0.05 eV, or over 10% of a small value.", "search": "Paths were searched with the potential PET-MAD (PET-MAD-S 1.6, learned from r²SCAN without spin), with D3(BJ) added. From 2 choices of reacting atoms it relaxed 179 poses with the bonds half made, tried to climb from 26 of them to saddles, and drove the bonds from 16 other starts, and found 24 paths, repeats included. 6 of the lowest paths were then tried in DFT. The record gives one that runs downhill from the gas if there is one, and otherwise the lowest, preferring those without side reactions. Each saddle has a negative curvature in DFT, and was followed down on both sides. A lower path, or another reaction altogether, may exist. Any barrier between the gas and the path's start wasn't searched for in DFT. Beside those counts, a second search from 40 new starts, with another learned potential, offered DFT two further paths. The path that is given came from it. The lowest product was also sought by a second search, from new starts. DFT also relaxed an adsorbed form that an earlier search had met on this surface, for this step or another. That gave the adsorbed complex.", "zero_point_terms": "They are harmonic, from the vibrations of 12 atoms at and around the reacting bonds, with all the others held. DFT's are from central differences of 0.03 Å, which soften the turning of an X–H, so that a free H₂'s or HF's reads up to about 200i cm⁻¹. "}, "known_errors": ["Where 17 saddles from the same search were set against experiments, mostly for small molecules on silicon and metals, r²SCAN+rVV10's energy from the gas was off by 0.38 eV on average (70% of their mean size), and too low in 16. On those molecules ωB97M-V (7%) and CCSD(T) (5%) met our marks. The highest step of one atom's removal didn't predict the measured activation energies of eight whole etches of Si and SiO₂, and missed our mark. Three of those, all by halogens or their atoms, had a stage for which no path to a stable product was found, and the other five were off by 0.8 eV on average (about 80%). These checks, and any counts of repeated searches, are from calculations in our DFT code, another code. The quickest 26 of 28 steps that were searched afresh in both codes had the same sort of outcome, though in one a search found only a part of the path. Their r²SCAN+rVV10 barriers and other energies differed by a mean 0.018 eV (under 2%), and by at most 0.05 eV but for two reaction energies (0.13 and 0.28 eV), whose searches probably found different products. The other 2 weren't compared.", "In a random 44 steps with a whole barrier, a harder search from another seed moved that by a mean 0.04 eV (3%), and lowered no highest saddle by over 0.05 eV, but in two it found only a barrier 0.3 or 0.5 eV (5 or 48%) higher. Of eight with a partial or stray path, it lowered one by 1.05 eV (75% of those barriers' mean). Of 11 with no barrier, it gave a saddle in one. ", "Energies are electronic ones, extrapolated to no smearing, with no zero-point, thermal or entropy terms and no spin–orbit coupling. They hold for this slab and coverage, and the slab's size wasn't varied for this case.", "A surface that earlier steps prepared may not be in its lowest form. "], "doubts": ["This is one patch of 1.2 nm² of one glass, whose sites differ from each other and from other patches'. Its top has tetrahedra that share an edge, which may be unusually reactive."], "reacting_bonds": {"mechanism_searched": "The reacting Si atom gains OH, and the N atom from which it parts gains H.", "site_and_mechanism": "directly", "bonds_to_form": ["Si71–O108", "N70–H109"], "bonds_to_break": ["O108–H109", "Si71–N70"]}, "outcome": "Two saddles were found on the path.", "values": [{"quantity": "barrier", "definition": "The energy of saddle 1 less that of the adsorbed complex. It's the path's largest rise from a minimum to a later saddle. The path itself starts 0.25 eV above the latter, and no barrier between those two was calculated.", "eV": {"r²SCAN+rVV10": 1.56, "HSE06-D3(BJ)": 1.57, "rev-vdW-DF2": 1.47, "RPBE": 1.44}, "agreement": "The slab's 3 methods with dispersion span 0.10 eV, or 6% of r²SCAN+rVV10's value.", "zero_point_term_to_add_eV": {"r²SCAN+rVV10": -0.05}}, {"quantity": "saddle's energy from the gas", "definition": "The energy of saddle 1 less that of the reactants apart. It's negative where the saddle lies below the gas's level.", "eV": {"r²SCAN+rVV10": 0.79, "HSE06-D3(BJ)": 0.86, "rev-vdW-DF2": 0.78, "RPBE": 1.25}, "agreement": "The slab's 3 methods with dispersion agree on the sign, and span 0.08 eV, or 10% of r²SCAN+rVV10's value. RPBE, without dispersion, has the same sign as r²SCAN+rVV10.", "zero_point_term_to_add_eV": {"r²SCAN+rVV10": 0.05}}, {"quantity": "reverse barrier", "definition": "The energy of saddle 1 less that of the path's end. It's the largest such rise on the way back from the path's end.", "eV": {"r²SCAN+rVV10": 1.33, "HSE06-D3(BJ)": 1.35, "rev-vdW-DF2": 1.17, "RPBE": 1.29}, "agreement": "The slab's 3 methods with dispersion span 0.18 eV, or 14% of r²SCAN+rVV10's value.", "zero_point_term_to_add_eV": {"r²SCAN+rVV10": -0.09}}, {"quantity": "adsorption energy", "definition": "The energy of the adsorbed complex less that of the reactants apart. It's negative where the gas binds, before it reacts. Only places near the reacting sites were searched.", "eV": {"r²SCAN+rVV10": -0.77, "HSE06-D3(BJ)": -0.7, "rev-vdW-DF2": -0.7, "RPBE": -0.19}, "agreement": "The slab's 3 methods with dispersion agree on the sign, and span 0.07 eV, or 9% of r²SCAN+rVV10's value. RPBE, without dispersion, has the same sign as r²SCAN+rVV10.", "zero_point_term_to_add_eV": {"r²SCAN+rVV10": 0.1}}, {"quantity": "reaction energy", "definition": "The energy of the path's end less that of the reactants apart. It's negative where the step releases energy. The product is the minimum in which this path ends, and may not be the lowest.", "eV": {"r²SCAN+rVV10": -0.54, "HSE06-D3(BJ)": -0.48, "rev-vdW-DF2": -0.4, "RPBE": -0.04}, "agreement": "The slab's 3 methods with dispersion agree on the sign, and span 0.14 eV, or 26% of r²SCAN+rVV10's value. RPBE, without dispersion, has the same sign as r²SCAN+rVV10.", "zero_point_term_to_add_eV": {"r²SCAN+rVV10": 0.14}}, {"quantity": "reaction energy to the lowest product found", "definition": "The same equation's energy, to the lowest product of a separate search over sites and conformers, which a learned potential proposed and DFT relaxed. No path to that product was calculated. This case's series take this value. Its route or site: directly. In it N66 is bonded to H109, Si63 and Si51; Si71 is bonded to O108, O105, O103 and N70; O108 is bonded to H110 and Si71; H109 is bonded to N66.", "eV": {"r²SCAN+rVV10": -1.45, "HSE06-D3(BJ)": -1.38, "rev-vdW-DF2": -1.32, "RPBE": -1.17}, "agreement": "The slab's 3 methods with dispersion agree on the sign, and span 0.13 eV, or 9% of r²SCAN+rVV10's value. RPBE, without dispersion, has the same sign as r²SCAN+rVV10."}], "rate_constants": {"about": "log₁₀ of rates in s⁻¹ over one saddle at one site, by harmonic transition-state theory. Each takes its method's energies, and r²SCAN+rVV10's quantum vibrations of the atoms that the zero-point terms cover, with those under 50 cm⁻¹ raised to that. The spread is that of the methods with dispersion. It isn't the whole error, since tunnelling, other paths, anharmonic motion and the other atoms' entropy are left out. None is given where a barrier is too low for the theory, or from a molecule that the method binds by under 3kT. They haven't been checked against measurements, and aren't rates of growth or etching.", "tables": [{"of": "From the gas over saddle 1. It's for a free site and an ideal gas at 1 Torr, and holds while adsorbed molecules mostly desorb again. None is given where they would mostly fill the site.", "rates": [{"celsius": 25, "log10_per_second": {"r²SCAN+rVV10": null, "HSE06-D3(BJ)": -13.3, "rev-vdW-DF2": -11.8, "RPBE": -19.8}}, {"celsius": 250, "log10_per_second": {"r²SCAN+rVV10": -6.1, "HSE06-D3(BJ)": -6.8, "rev-vdW-DF2": -6.0, "RPBE": -10.6}, "spread_in_decades": 0.8}, {"celsius": 600, "log10_per_second": {"r²SCAN+rVV10": -2.9, "HSE06-D3(BJ)": -3.3, "rev-vdW-DF2": -2.8, "RPBE": -5.5}, "spread_in_decades": 0.5}]}, {"of": "From the adsorbed complex over saddle 1. The molecule can desorb instead, so this doesn't rank gases by how readily they react.", "rates": [{"celsius": 25, "log10_per_second": {"r²SCAN+rVV10": -13.1, "HSE06-D3(BJ)": -13.1, "rev-vdW-DF2": -11.5, "RPBE": -11.0}, "spread_in_decades": 1.6}, {"celsius": 250, "log10_per_second": {"r²SCAN+rVV10": -2.0, "HSE06-D3(BJ)": -2.0, "rev-vdW-DF2": -1.1, "RPBE": null}, "spread_in_decades": 0.9}, {"celsius": 600, "log10_per_second": {"r²SCAN+rVV10": 4.0, "HSE06-D3(BJ)": 4.0, "rev-vdW-DF2": 4.5, "RPBE": null}, "spread_in_decades": 0.5}]}, {"of": "Backwards from the path's end over saddle 1. ", "rates": [{"celsius": 25, "log10_per_second": {"r²SCAN+rVV10": -8.3, "HSE06-D3(BJ)": -8.5, "rev-vdW-DF2": -5.6, "RPBE": -7.7}, "spread_in_decades": 2.9}, {"celsius": 250, "log10_per_second": {"r²SCAN+rVV10": 0.9, "HSE06-D3(BJ)": 0.8, "rev-vdW-DF2": 2.5, "RPBE": 1.3}, "spread_in_decades": 1.7}, {"celsius": 600, "log10_per_second": {"r²SCAN+rVV10": 5.9, "HSE06-D3(BJ)": 5.8, "rev-vdW-DF2": 6.8, "RPBE": 6.1}, "spread_in_decades": 1.0}]}]}, "states": {"about": "All of these are r²SCAN+rVV10's, unless a key names another method. An atom's number is its place in the cell, and a bonded neighbour is any atom within about 1.3 times the sum of the covalent radii, which at a saddle can be a mere contact. Energies count from the surface before the step, with any arriving gas far away. An imaginary wavenumber is from DFT's curvature along a direction that the optimiser's model gave, so its size is roughly a lower limit. Stiff vibrations are the harmonic ones above 1300 cm⁻¹, of the atoms around the reacting bonds alone. A slab's gap and edges are those of the whole thin slab at its k-points, surface states and underside included, so they aren't the material's own. Where a molecule has no bound empty level, its LUMO is a state of its box. The dipole is the whole cell's, and is positive where its positive end is on top. Bader's charges are from VASP's smooth valence density, in basins that critic2 found, and in tests lay up to 0.23 e from those of our DFT code (about 6% of Si's, and 10% of H's). ", "in_order": [{"state": "the surface before the step", "is": "a minimum", "lengths_Å": {"Si71–N70": 1.74}, "stiff_vibrations_per_cm": [3647, 3815], "bonded_neighbours_Å": {"N70": "Si71 1.74, Si69 1.74, Si60 1.76", "Si71": "O105 1.65, O103 1.66, N70 1.74, N66 1.74"}, "bader_charges_e": {"N70": -2.33, "Si71": 3.15}, "gap_eV": {"r²SCAN+rVV10": 3.73, "HSE06-D3(BJ)": 4.32}, "band_edges_from_the_vacuum_eV": {"r²SCAN+rVV10": {"highest_filled": -4.54, "lowest_empty": -0.81}, "HSE06-D3(BJ)": {"highest_filled": -5.19, "lowest_empty": -0.87}}, "dipole_e_Å": 0.47}, {"state": "the arriving gas", "is": "a molecule of H₂O", "lengths_Å": {"O108–H109": 0.96}, "stiff_vibrations_per_cm": [1629, 3778, 3882], "bonded_neighbours_Å": {"O108": "H109 0.96, H110 0.96", "H109": "O108 0.96"}, "bader_charges_e": {"O108": -1.25, "H109": 0.62}, "homo_lumo_gap_eV": {"r²SCAN+rVV10": 7.19, "HSE06-D3(BJ)": 7.95}}, {"state": "the adsorbed complex", "is": "a minimum off the path, the lowest that was found with the gas whole, which may lie at another site", "energy_eV": -0.77, "lengths_Å": {"O108–H109": 0.99, "O108–H107": 1.62, "H109–N72": 1.82}, "stiff_vibrations_per_cm": [1673, 3023, 3222, 3535, 3816], "bonded_neighbours_Å": {"N72": "H90 1.01, Si69 1.77, Si59 1.78", "H107": "O105 1.00", "O108": "H110 0.98, H109 0.99", "H109": "O108 0.99"}, "bader_charges_e": {"N72": -1.93, "H107": 0.69, "O108": -1.33, "H109": 0.66, "sum over the atoms from the gas": -0.04}, "gap_eV": {"r²SCAN+rVV10": 3.92, "HSE06-D3(BJ)": 4.6}, "dipole_e_Å": 0.2}, {"state": "the path's start", "is": "a minimum", "energy_eV": -0.52, "lengths_Å": {"Si71–O108": 3.41, "N70–H109": 1.94, "O108–H109": 0.98, "Si71–N70": 1.76}}, {"state": "saddle 1", "is": "a saddle", "energy_eV": 0.79, "lengths_Å": {"Si71–O108": 2.22, "N70–H109": 1.08, "O108–H109": 1.62, "Si71–N70": 1.88}, "angles_deg": {"H109–O108–Si71": 65, "N70–Si71–O108": 73, "O108–H109–N70": 131, "Si71–N70–H109": 87}, "imaginary_wavenumber_per_cm": 268, "stiff_vibrations_per_cm": [1341, 2598, 3574, 3752, 3783], "bonded_neighbours_Å": {"N70": "H109 1.08, Si69 1.80, Si60 1.82, Si71 1.88", "Si71": "O105 1.64, O103 1.65, O108 2.22, N66 1.78, N70 1.88", "O108": "H110 0.96, Si71 2.22", "H109": "N70 1.08"}, "bader_charges_e": {"N70": -2.15, "Si71": 3.14, "O108": -1.36, "H109": 0.55, "sum over the atoms from the gas": -0.24}, "gap_eV": {"r²SCAN+rVV10": 3.89, "HSE06-D3(BJ)": 4.58}, "dipole_e_Å": 0.14}, {"state": "intermediate 1", "is": "a minimum", "energy_eV": 0.5, "lengths_Å": {"Si71–O108": 1.79, "N70–H109": 1.03, "O108–H109": 2.07, "Si71–N70": 1.98}}, {"state": "saddle 2", "is": "a saddle", "energy_eV": 0.58, "lengths_Å": {"Si71–O108": 1.73, "N70–H109": 1.02, "O108–H109": 2.09, "Si71–N70": 2.32}, "angles_deg": {"H109–O108–Si71": 84, "N70–Si71–O108": 77, "O108–H109–N70": 105, "Si71–N70–H109": 92}, "stiff_vibrations_per_cm": [3435, 3761, 3788, 3835], "bonded_neighbours_Å": {"N70": "H109 1.02, Si69 1.77, Si60 1.80, Si71 2.32", "Si71": "O105 1.66, O103 1.69, O108 1.73, N66 1.81, N70 2.32", "O108": "H110 0.96, Si71 1.73", "H109": "N70 1.02"}, "bader_charges_e": {"N70": -1.98, "Si71": 3.12, "O108": -1.43, "H109": 0.46, "sum over the atoms from the gas": -0.36}, "gap_eV": {"r²SCAN+rVV10": 3.58, "HSE06-D3(BJ)": 4.24}, "dipole_e_Å": 0.46}, {"state": "the path's end", "is": "a minimum", "energy_eV": -0.54, "lengths_Å": {"Si71–O108": 1.69, "N70–H109": 1.02, "O108–H109": 2.78, "Si71–N70": 3.82}, "stiff_vibrations_per_cm": [3451, 3547, 3807, 3815], "bonded_neighbours_Å": {"N70": "H109 1.02, Si69 1.72, Si60 1.77", "Si71": "O103 1.68, O105 1.68, O108 1.69, N66 1.80, N97 2.05", "O108": "H110 0.97, Si71 1.69", "H109": "N70 1.02"}, "bader_charges_e": {"N70": -1.97, "Si71": 3.18, "O108": -1.47, "H109": 0.44, "sum over the atoms from the gas": -0.4}, "gap_eV": {"r²SCAN+rVV10": 3.88, "HSE06-D3(BJ)": 4.56}, "dipole_e_Å": 0.22, "other_bonds_since_the_reactants": "Si71–N97 formed"}]}, "structures": {"about": "Positions in Å of the reacting groups and the atoms that hold them, with the vacuum along +z. The minima and saddles are r²SCAN+rVV10's. The slab is periodic in its plane, so two bonded atoms may be printed a cell apart.", "the path's start": "Si60 4.54 10.66 12.19; N66 2.89 13.49 12.66; Si69 2.24 9.44 12.85; N70 3.28 10.70 13.45; Si71 2.85 12.32 13.95; N97 1.88 15.57 14.06; O103 3.97 12.82 15.04; O105 1.36 12.20 14.65; O108 4.72 10.23 15.89; H109 4.26 10.13 15.02; H110 5.53 9.73 15.81", "saddle 1": "Si60 4.58 10.66 12.16; N66 2.87 13.46 12.64; Si69 2.23 9.42 12.81; N70 3.30 10.72 13.45; Si71 2.84 12.42 14.10; N97 1.93 15.62 14.04; O103 4.06 13.14 14.95; O105 1.28 12.54 14.61; O108 3.10 11.12 15.88; H109 3.55 10.46 14.47; H110 2.45 10.50 16.23", "saddle 2": "Si60 4.55 10.65 12.17; N66 2.88 13.50 12.70; Si69 2.23 9.39 12.82; N70 3.30 10.66 13.46; Si71 2.93 12.77 14.35; N97 1.87 15.74 14.00; O103 3.98 13.96 14.93; O105 1.30 12.80 14.64; O108 3.37 11.83 15.73; H109 3.74 10.34 14.31; H110 2.80 11.06 15.87", "the path's end": "Si60 4.50 10.63 12.23; N66 2.94 13.79 12.74; Si69 2.21 9.30 12.90; N70 3.31 10.46 13.54; Si71 3.05 14.14 14.50; N97 2.02 15.81 13.90; O103 4.12 15.28 15.10; O105 1.63 13.80 15.33; O108 3.97 12.82 15.00; H109 3.72 10.12 14.41; H110 3.68 12.03 14.52"}, "run_times": ["relaxations with the learned potential PET-MAD and D3(BJ), 2 runs (104 to 107 atoms): 159 to 449 s each on 8 vCPUs (AMD EPYC).", "r²SCAN+rVV10 relaxation in VASP, with the learned potential PET-MAD choosing the steps, 15 runs (104 to 110 atoms): 166 to 563 s each on 32 vCPUs (AMD EPYC, Intel Xeon).", "r²SCAN+rVV10 single point in VASP, after a rough start in RPBE, 20 runs (104 to 110 atoms): 165 to 278 s each on 32 vCPUs (AMD EPYC, Intel Xeon).", "search for the lowest product with the learned potential PET-MAD and D3(BJ), 2 runs (107 to 110 atoms): 537 to 1,192 s each on 16 vCPUs (AMD EPYC).", "r²SCAN+rVV10 relaxation of a molecule in VASP, with the learned potential PET-MAD choosing the steps (3 atoms): 79 s on 8 vCPUs (AMD EPYC).", "r²SCAN+rVV10 single point of a molecule in VASP, after a rough start in RPBE (3 atoms): 91 s on 8 vCPUs (AMD EPYC).", "search for the step's paths with the learned potential PET-MAD and D3(BJ) (110 atoms): 6,092 s on 16 vCPUs (AMD EPYC).", "starts for a second search with the learned potential PET-MAD and D3(BJ) (110 atoms): 339 s on 8 vCPUs (AMD EPYC).", "searches for saddles and their ends with a learned potential, and not DFT (110 atoms): 199 s on one shared H100.", "single points on a second search's paths with the learned potential PET-MAD and D3(BJ) (110 atoms): 177 s on 4 vCPUs (Intel Xeon).", "r²SCAN+rVV10 search for saddles and their ends in VASP, with the learned potential PET-MAD choosing the steps (110 atoms): 6,124 s on 32 vCPUs (Intel Xeon).", "first guesses at the step's saddles with the learned potential PET-MAD and D3(BJ) (110 atoms): 358 s on 16 vCPUs (Intel Xeon).", "relaxations with a learned potential, and not DFT (110 atoms): 61 s on one shared H100.", "checks of the proposed structures with the learned potential PET-MAD and D3(BJ) (110 atoms): 41 s on 8 vCPUs (AMD EPYC).", "rev-vdW-DF2 single point in VASP, after a rough start in RPBE, 6 runs (107 to 110 atoms): 122 to 162 s each on 16 vCPUs (AMD EPYC, Intel Xeon).", "RPBE single point in VASP, after a rough start in RPBE, 6 runs (107 to 110 atoms): 108 to 143 s each on 16 vCPUs (AMD EPYC, Intel Xeon).", "HSE06-D3(BJ) single point in VASP, after a rough start in RPBE, 6 runs (107 to 110 atoms): 171 to 281 s each on 32 vCPUs (AMD EPYC, Intel Xeon).", "rev-vdW-DF2 single point of a molecule in VASP, after a rough start in RPBE (3 atoms): 38 s on 8 vCPUs (Intel Xeon).", "RPBE single point of a molecule in VASP, after a rough start in RPBE (3 atoms): 19 s on 8 vCPUs (Intel Xeon).", "HSE06-D3(BJ) single point of a molecule in VASP, after a rough start in RPBE (3 atoms): 25 s on 8 vCPUs (Intel Xeon).", "r²SCAN+rVV10 force constants by finite differences in VASP, 5 runs (107 to 110 atoms): 1,981 to 4,348 s each on 32 vCPUs (AMD EPYC, Intel Xeon).", "r²SCAN+rVV10 force constants by finite differences in VASP (3 atoms): 425 s on 8 vCPUs (Intel Xeon)."]}